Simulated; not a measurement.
{"formula": "Sb3O6TeCl", "space_group": "Cm", "property": "refractive index and optical absorption", "method": {"name": "r²SCAN+rVV10 by independent particles, moved to HSE06's gap, without excitons, local fields, phonons or spin–orbit coupling", "program": "dft", "known_error": "In our tests on 54 crystals with direct gaps over 1.2 eV, it missed the refractive index measured below the gap by 3% on average, while Abbe numbers were about a quarter too high, and absorption near the edge was often only half the measured."}, "notes": ["Local fields would lower the index and the absorption most for light polarised perpendicular to its layers. In our tests on four layered semiconductors, that index less the one within the layers was 0.2 to 0.6 too high, so a large birefringence may be half the real one, and a small one many times too small or of the wrong sign. If p, d or f levels of Sb and Te form a band edge, spin–orbit coupling mixes them, which can brighten a weak or forbidden transition, though not one that parity forbids, and can shrink the spread between polarisations.", "The onsets share the error of HSE06's gap. In our tests on 31 oxides and halides of Zn, Cd, Ga, In, Ge, Sn or Sb, HSE06's gap was nearly always narrower than the measured one, by 0.55 eV on average.", "The remaining notes are on the crystal's structure and ground state.", "The gap in r²SCAN+rVV10 is typically 20 to 30% too narrow, by our tests.", "With spin–orbit coupling a gap in r²SCAN+rVV10 is usually too narrow, so it needn't be nearer the real one than the gap without."], "values": {"refractive_index_at_long_wavelengths": 1.93, "electronic_permittivity": 3.74, "refractive_index_at_589_nm": 2.0, "refractive_index_at_589_nm_by_polarisation": {"at 54° from c": 1.91, "at 22° from a": 1.97, "along b": 2.11}, "birefringence_at_long_wavelengths": 0.175, "birefringence_at_589_nm": 0.2, "abbe_number": 21, "onset_of_direct_absorption_at_1_per_μm_eV": 4.34, "onset_above_band_gap_eV": 0.54, "onset_of_direct_absorption_at_10_per_μm_eV": 4.64, "direct_absorption_at_589_nm_per_μm": 0, "efficiency_of_an_ideal_solar_cell_0.5_μm_thick_by_direct_absorption_percent": 0.0}, "structure": {"cell": {"a": 15.379, "b": 4.084, "c": 9.275, "beta": 122.29}, "sites": [["Sb", "2a", 0, 0, 0], ["Sb", "2a", -0.0011, 0, 0.3789], ["Sb", "2a", 0.3129, 0, 0.7228], ["O", "2a", 0.3757, 0, 0.5795], ["O", "2a", 0.4428, 0, 0.356], ["O", "2a", 0.4509, 0, 0.9373], ["O", "2a", 0.8545, 0, 0.3494], ["O", "2a", 0.8625, 0, 0.7777], ["O", "2a", 0.9368, 0, 0.1356], ["Te", "2a", 0.3137, 0, 0.3434], ["Cl", "2a", 0.6573, 0, 0.36]], "relaxed_in": "r²SCAN+rVV10", "starting_structure": "a calculated one from the Materials Project"}, "ground_state": {"method": "r²SCAN+rVV10", "program": "dft", "energy_above_hull_meV_per_atom": 78, "magnetic_order": "none"}, "notes_on_the_results": {"notes": ["Every transition is moved up by 0.72 eV, which makes the least direct gap 4.01 eV, as in HSE06. The band gap in HSE06 is 3.80 eV, and without phonons nothing is absorbed between the two.", "The transition across r²SCAN+rVV10's least direct gap, at Γ, is weak: its Kane energy 2|p|²/m is 0.10 eV, as a mean over polarisations. The first transition at that point whose mean Kane energy is 1 eV or more lies 0.74 eV higher.", "Direct absorption that is under 1 per μm, but can still matter in a thick piece, begins at the least direct gap of 4.01 eV.", "Some polarisation reaches 1 per μm at 4.13 eV, and at 4.44 eV all of them do, a spread of 0.31 eV. The first polarisation lies at 10° from c and the last nearly perpendicular to the ab plane, 51° apart.", "Up to 11 eV, the mean ε₂, smoothed by 0.1 eV, has peaks of 6.4 at 5.9 eV and 2.7 at 10.0 eV.", "Spin–orbit coupling, which is left out, narrows the band gap by 0.17 eV, but hardly changes the least direct one."]}, "run_times": {"this_property": ["HSE06 single point with band energies (11 atoms, 24 k-points, bands at 2 k-points): 20 s on 16 vCPUs (Intel Xeon).", "r²SCAN+rVV10 single point with independent-particle optics (11 atoms, 81 k-points, 99 bands, k·p interpolation between the k-points): 75 s on 4 vCPUs (Intel Xeon).", "r²SCAN+rVV10 single point with independent-particle optics (11 atoms, 81 k-points, 1 k-point for the optics, 22 empty bands): 59 s on 4 vCPUs (Intel Xeon).", "Together these used 14 vCPU-minutes."]}}